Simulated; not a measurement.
{"series": "Core levels of the products of the adsorption of SiH2Cl2 on bare Al₂O₃", "what_changes": "its form and face", "about": "These values are gathered from the members' own records, and the series may have further members that aren't given here. A pair of members is compared in the methods that have both. The methods disagree on it if two put it in opposite orders, each by more than any stated margin, and it's otherwise too close to tell if one is within that margin. Signs are counted likewise. A percentage is null where the mean size is within the margin. Agreement between methods doesn't show that they're right.", "quantities": [{"quantity": "Si 2p3/2 binding energy from the clean face's vacuum level, in eV", "methods_and_checks": ["Plane-wave PAW DFT in VASP 6.6.1, as the difference of total energies with and without a core hole, corrected on a surface for the hole's periodic images. Each functional takes the same structure, which r²SCAN+rVV10 in our DFT code relaxed, mostly from a learned potential's proposal. Each element's binding energies are tied to one measured line, so the functionals' agreement on their size shows little, and it's their changes between members that test them. The runs have a frozen core, and on our test molecules r²SCAN's 2p shifts of Al, Si, P and S were on average 6 to 7% larger than all-electron PySCF's, by up to 0.6 eV, and some metals' were off by as large a share or more. A small shift whose initial- and final-state parts nearly cancel can be off by a larger one. A member with unlike atoms of an element gives the sort that its note names. Unless the quantity names an element, that atom can be of another element from one member to the next, as the one that binds comes first. Outside metals each face has its own zero, its vacuum level, so a change of binding energy between faces includes that of their potentials, and spectra wouldn't show it as it stands. Members can differ in their site and coverage, and their own records have the known errors."], "members": [{"member": "bare α-Al₂O₃(0001)", "note": "2p3/2 of Si in SiH2, bonded to 2 H, and to 3 O of the surface; its sort is unchecked against measurements", "r²SCAN": 106.58, "HSE06": 106.61, "PBEsol": 106.43}, {"member": "bare amorphous Al₂O₃", "note": "2p3/2 of Si in ClH2Si, bonded to 2 H and Cl, and to O of the surface; its sort is unchecked against measurements", "r²SCAN": 108.16, "HSE06": 108.2, "PBEsol": 108.0}], "agreement": {"margin": 0.1, "all methods": {"on_each_member's_sign": {"agree": 2, "disagree": 0}, "on_each_pair's_order": {"agree": 1, "disagree": 0}}, "HSE06 against r²SCAN": {"on_each_member's_sign": {"agree": 2, "disagree": 0}, "on_each_pair's_order": {"agree": 1, "disagree": 0}, "mean_difference": 0.035, "mean_absolute_difference_as_percent_of_the_mean_size": 0.0, "mean_absolute_difference_in_changes_between_members_as_percent_of_their_mean_size": 0.6}, "PBEsol against r²SCAN": {"on_each_member's_sign": {"agree": 2, "disagree": 0}, "on_each_pair's_order": {"agree": 1, "disagree": 0}, "mean_difference": -0.155, "mean_absolute_difference_as_percent_of_the_mean_size": 0.1, "mean_absolute_difference_in_changes_between_members_as_percent_of_their_mean_size": 0.6}}}, {"quantity": "shift from free SiH2Cl2's Si bonded to 2 H and 2 Cl, in eV", "methods_and_checks": ["Plane-wave PAW DFT in VASP 6.6.1, as the difference of total energies with and without a core hole, corrected on a surface for the hole's periodic images. Each functional takes the same structure, which r²SCAN+rVV10 in our DFT code relaxed, mostly from a learned potential's proposal. Each element's binding energies are tied to one measured line, so the functionals' agreement on their size shows little, and it's their changes between members that test them. The runs have a frozen core, and on our test molecules r²SCAN's 2p shifts of Al, Si, P and S were on average 6 to 7% larger than all-electron PySCF's, by up to 0.6 eV, and some metals' were off by as large a share or more. A small shift whose initial- and final-state parts nearly cancel can be off by a larger one. A member with unlike atoms of an element gives the sort that its note names. Unless the quantity names an element, that atom can be of another element from one member to the next, as the one that binds comes first. Outside metals each face has its own zero, its vacuum level, so a change of binding energy between faces includes that of their potentials, and spectra wouldn't show it as it stands. Members can differ in their site and coverage, and their own records have the known errors."], "members": [{"member": "bare α-Al₂O₃(0001)", "note": "2p3/2 of Si in SiH2, bonded to 2 H, and to 3 O of the surface; counted from free SiH2Cl2's Si bonded to 2 H and 2 Cl; its sort is unchecked against measurements", "r²SCAN": -2.27, "HSE06": -2.27, "PBEsol": -2.3}, {"member": "bare amorphous Al₂O₃", "note": "2p3/2 of Si in ClH2Si, bonded to 2 H and Cl, and to O of the surface; counted from free SiH2Cl2's Si bonded to 2 H and 2 Cl; its sort is unchecked against measurements", "r²SCAN": -0.69, "HSE06": -0.68, "PBEsol": -0.74}], "agreement": {"margin": 0.1, "all methods": {"on_each_member's_sign": {"agree": 2, "disagree": 0}, "on_each_pair's_order": {"agree": 1, "disagree": 0}}, "HSE06 against r²SCAN": {"on_each_member's_sign": {"agree": 2, "disagree": 0}, "on_each_pair's_order": {"agree": 1, "disagree": 0}, "mean_difference": 0.005, "mean_absolute_difference_as_percent_of_the_mean_size": 0.3, "mean_absolute_difference_in_changes_between_members_as_percent_of_their_mean_size": 0.6}, "PBEsol against r²SCAN": {"on_each_member's_sign": {"agree": 2, "disagree": 0}, "on_each_pair's_order": {"agree": 1, "disagree": 0}, "mean_difference": -0.04, "mean_absolute_difference_as_percent_of_the_mean_size": 2.7, "mean_absolute_difference_in_changes_between_members_as_percent_of_their_mean_size": 1.3}}}, {"quantity": "Cl 2p3/2 binding energy from the clean face's vacuum level, in eV", "methods_and_checks": ["Plane-wave PAW DFT in VASP 6.6.1, as the difference of total energies with and without a core hole, corrected on a surface for the hole's periodic images. Each functional takes the same structure, which r²SCAN+rVV10 in our DFT code relaxed, mostly from a learned potential's proposal. Each element's binding energies are tied to one measured line, so the functionals' agreement on their size shows little, and it's their changes between members that test them. The runs have a frozen core, and on our test molecules r²SCAN's 2p shifts of Al, Si, P and S were on average 6 to 7% larger than all-electron PySCF's, by up to 0.6 eV, and some metals' were off by as large a share or more. A small shift whose initial- and final-state parts nearly cancel can be off by a larger one. A member with unlike atoms of an element gives the sort that its note names. Unless the quantity names an element, that atom can be of another element from one member to the next, as the one that binds comes first. Outside metals each face has its own zero, its vacuum level, so a change of binding energy between faces includes that of their potentials, and spectra wouldn't show it as it stands. Members can differ in their site and coverage, and their own records have the known errors."], "members": [{"member": "bare α-Al₂O₃(0001)", "note": "2p3/2 of Cl, bonded to Al of the surface; the mean of 1 at 202.83 and 1 at 203.40 in r²SCAN; its sort is unchecked against measurements", "r²SCAN": 203.12, "HSE06": 203.08, "PBEsol": 203.2}, {"member": "bare amorphous Al₂O₃", "note": "2p3/2 of Cl, bonded to Al of the surface; its sort is unchecked against measurements", "r²SCAN": 204.34, "HSE06": 204.33, "PBEsol": 204.35}], "agreement": {"margin": 0.1, "all methods": {"on_each_member's_sign": {"agree": 2, "disagree": 0}, "on_each_pair's_order": {"agree": 1, "disagree": 0}}, "HSE06 against r²SCAN": {"on_each_member's_sign": {"agree": 2, "disagree": 0}, "on_each_pair's_order": {"agree": 1, "disagree": 0}, "mean_difference": -0.025, "mean_absolute_difference_as_percent_of_the_mean_size": 0.0, "mean_absolute_difference_in_changes_between_members_as_percent_of_their_mean_size": 2.5}, "PBEsol against r²SCAN": {"on_each_member's_sign": {"agree": 2, "disagree": 0}, "on_each_pair's_order": {"agree": 1, "disagree": 0}, "mean_difference": 0.045, "mean_absolute_difference_as_percent_of_the_mean_size": 0.0, "mean_absolute_difference_in_changes_between_members_as_percent_of_their_mean_size": 5.7}}}, {"quantity": "shift from free SiH2Cl2's Cl bonded to Si, in eV", "methods_and_checks": ["Plane-wave PAW DFT in VASP 6.6.1, as the difference of total energies with and without a core hole, corrected on a surface for the hole's periodic images. Each functional takes the same structure, which r²SCAN+rVV10 in our DFT code relaxed, mostly from a learned potential's proposal. Each element's binding energies are tied to one measured line, so the functionals' agreement on their size shows little, and it's their changes between members that test them. The runs have a frozen core, and on our test molecules r²SCAN's 2p shifts of Al, Si, P and S were on average 6 to 7% larger than all-electron PySCF's, by up to 0.6 eV, and some metals' were off by as large a share or more. A small shift whose initial- and final-state parts nearly cancel can be off by a larger one. A member with unlike atoms of an element gives the sort that its note names. Unless the quantity names an element, that atom can be of another element from one member to the next, as the one that binds comes first. Outside metals each face has its own zero, its vacuum level, so a change of binding energy between faces includes that of their potentials, and spectra wouldn't show it as it stands. Members can differ in their site and coverage, and their own records have the known errors."], "members": [{"member": "bare α-Al₂O₃(0001)", "note": "2p3/2 of Cl, bonded to Al of the surface; the mean of 1 at -3.63 and 1 at -3.05 in r²SCAN; counted from free SiH2Cl2's Cl bonded to Si; its sort is unchecked against measurements", "r²SCAN": -3.34, "HSE06": -3.35, "PBEsol": -3.26}, {"member": "bare amorphous Al₂O₃", "note": "2p3/2 of Cl, bonded to Al of the surface; counted from free SiH2Cl2's Cl bonded to Si; its sort is unchecked against measurements", "r²SCAN": -2.11, "HSE06": -2.1, "PBEsol": -2.1}], "agreement": {"margin": 0.1, "all methods": {"on_each_member's_sign": {"agree": 2, "disagree": 0}, "on_each_pair's_order": {"agree": 1, "disagree": 0}}, "HSE06 against r²SCAN": {"on_each_member's_sign": {"agree": 2, "disagree": 0}, "on_each_pair's_order": {"agree": 1, "disagree": 0}, "mean_difference": 0.0, "mean_absolute_difference_as_percent_of_the_mean_size": 0.4, "mean_absolute_difference_in_changes_between_members_as_percent_of_their_mean_size": 1.6}, "PBEsol against r²SCAN": {"on_each_member's_sign": {"agree": 2, "disagree": 0}, "on_each_pair's_order": {"agree": 1, "disagree": 0}, "mean_difference": 0.045, "mean_absolute_difference_as_percent_of_the_mean_size": 1.7, "mean_absolute_difference_in_changes_between_members_as_percent_of_their_mean_size": 5.7}}}, {"quantity": "shift from the substrate's own line, of a surface atom that the species has changed, in eV", "methods_and_checks": ["Plane-wave PAW DFT in VASP 6.6.1, as the difference of total energies with and without a core hole, corrected on a surface for the hole's periodic images. Each functional takes the same structure, which r²SCAN+rVV10 in our DFT code relaxed, mostly from a learned potential's proposal. Each element's binding energies are tied to one measured line, so the functionals' agreement on their size shows little, and it's their changes between members that test them. The runs have a frozen core, and on our test molecules r²SCAN's 2p shifts of Al, Si, P and S were on average 6 to 7% larger than all-electron PySCF's, by up to 0.6 eV, and some metals' were off by as large a share or more. A small shift whose initial- and final-state parts nearly cancel can be off by a larger one. A member with unlike atoms of an element gives the sort that its note names. Unless the quantity names an element, that atom can be of another element from one member to the next, as the one that binds comes first. Outside metals each face has its own zero, its vacuum level, so a change of binding energy between faces includes that of their potentials, and spectra wouldn't show it as it stands. Members can differ in their site and coverage, and their own records have the known errors."], "members": [{"member": "bare α-Al₂O₃(0001)", "note": "1s of surface O bonded to 2 Al, and to Si of the species; its sort is unchecked against measurements", "r²SCAN": 1.24, "HSE06": 1.24, "PBEsol": 1.17}, {"member": "bare amorphous Al₂O₃", "note": "1s of surface O bonded to 2 Al, and to Si of the species; its sort is unchecked against measurements", "r²SCAN": 1.3, "HSE06": 1.29, "PBEsol": 1.27}], "agreement": {"margin": 0.1, "all methods": {"on_each_member's_sign": {"agree": 2, "disagree": 0}, "on_each_pair's_order": {"agree": 0, "disagree": 0, "too_close_to_tell": 1}}, "HSE06 against r²SCAN": {"on_each_member's_sign": {"agree": 2, "disagree": 0}, "on_each_pair's_order": {"agree": 0, "disagree": 0, "too_close_to_tell": 1}, "mean_difference": -0.005, "mean_absolute_difference_as_percent_of_the_mean_size": 0.4, "mean_absolute_difference_in_changes_between_members_as_percent_of_their_mean_size": null}, "PBEsol against r²SCAN": {"on_each_member's_sign": {"agree": 2, "disagree": 0}, "on_each_pair's_order": {"agree": 0, "disagree": 0, "too_close_to_tell": 1}, "mean_difference": -0.05, "mean_absolute_difference_as_percent_of_the_mean_size": 3.9, "mean_absolute_difference_in_changes_between_members_as_percent_of_their_mean_size": null}}}]}